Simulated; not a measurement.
{"property": "capture of carriers at a defect's level", "host": "β-Ga₂O₃", "formula": "Ga2O3", "space_group": "C2/m", "defect": "N on a site of O next to a vacancy of Ga", "symbol": "N_O–v_Ga", "level": "(0/-1)", "lies_on": "site 1 of Ga's 2 kinds (4 O at a mean 1.84 Å in the crystal) and site 3 of O's 3 kinds (3 Ga at a mean 1.87 Å in the crystal)", "series": ["Capture at the levels of N_O–v_Ga in β-Ga₂O₃", "Capture at the (0/-1) level of N_O in β-Ga₂O₃, alone and with a neighbouring defect", "Capture at the (0/-1) level of v_Ga in β-Ga₂O₃, alone and with a neighbouring defect"], "method": "Every value is calculated by DFT, and not measured, in our plane-wave PAW DFT code. Each is under its method's name: the screened hybrid HSE06; DD-r²SCAN, which is r²SCAN with a share of 1/ε∞ = 0.265 of unscreened exact exchange; the middle-range hybrid HISS; or plain r²SCAN, whose gap is too narrow. The cell has 170 sites, on r²SCAN's lattice, with one mean-value k-point and smooth cutoffs centred on 510 eV (HSE06 and HISS) and 540 eV (DD-r²SCAN and r²SCAN). Each charge's start came from a search of many sites, shapes and spins in r²SCAN and HSE06, on an earlier build. HSE06 relaxed those starts. To find two states that a downhill path joins, one charge's structure is then given the other charge and relaxed. Each method relaxed both states at those spins, and followed each along the line through the minima, with closed shells kept unpolarised. Lower electronic states were searched for at both minima's structures, and not at the other points. The points take a looser SCF tolerance than the default, which moved a test's energy by under 0.2 meV. Where the carrier leaves its orbital on the defect, the difference of the two curves is extended as a straight line. Levels have Kumagai and Oba's correction (Phys. Rev. B 89, 195205), and count from that method's own band edges. The ions beyond the cell are added, as a second vibration that a point charge displaces, to the relaxation energies, Huang–Rhys factors, light, barriers and cross-sections. Cross-sections follow Alkauskas, Yan and Van de Walle (Phys. Rev. B 90, 075202), on each method's anharmonic curves. All take HSE06's electron–phonon coupling with the bands within 26 meV of the edge, uncorrected for the cell's charge, and a point charge's Sommerfeld factor at HSE06's harmonic mean mass. That analysis is by our own code. There is no spin–orbit coupling, dispersion term, vibrational entropy or narrowing of the gap by vibrations.", "lab_check": {"result": "This kind missed most of the marks that were set before it was compared with measurements. Only its levels passed. The figures are HSE06's, mostly for Si, Ge and GaN, and no gate oxide or silicon nitride was checked.", "levels": "Passed in HSE06 and DD-r²SCAN, and missed in the other two. 55 of 57 were found, and missed by 0.13 eV on average (10% of the gap), and by up to 0.67. DD-r²SCAN's missed by 0.13, HISS's by 0.18 and r²SCAN's by 0.28. Differences within a host missed by 0.14 eV, which is 90% of their mean size, though those over 0.2 eV had the right sign in 93% of pairs. The only three in oxides (Ga₂O₃ and ZnO) were all about 0.4 eV too shallow (34 to 71% of their depth). HSE06's gaps of GaN and AlN are 8% too narrow, and the other hybrids' 5 to 16% too wide. Oxides' gaps may be further off.", "relaxation_energies": "Missed. 20 were too large by 0.17 eV on average (53% of the measured mean), as an offset and not a factor, and the other hybrids' were larger still. In GaN about 0.07 eV of that comes from how the measured ones are defined. Changes within a host were good to 28%, and those over 0.1 eV had the right sign in 96% of pairs. Ten phonon energies were 37% too low, largely as they leave out the ions beyond the cell.", "light": "Missed. All 16 energies were too low, by 0.45 eV on average (17%; DD-r²SCAN's missed by 12% and HISS's by 11%) and by up to 1.3 in ZnO, though changes over 0.2 eV within a host all had the right sign. Ten widths in GaN were within 11% on average, but their order was unreliable.", "cross_sections": "Missed badly. 30 of 44 got a value. The 16 that release under three times their relaxation energy were off by a median factor of 10, and by up to 10⁵. The other 14 were off by a median factor of about 6,000, and by up to 10¹⁰ or more, nearly all too low, as were all 7 at attractive centres.", "barriers": "Missed. The cross-sections' own had a value for only 11, which missed by 0.02 eV on average, or as much as their size. Of the 16 classical barriers on the curves, 8 were under 0.1 eV, and the rest were 0.12 to 2.3 eV. So a high barrier or a small cross-section here doesn't show that the real capture is slow."}, "known_error": "A random sample, of 69 levels of 25 defects, was repeated in HSE06 in a cell about twice as large, at one k-point. In gaps over 2 eV the levels moved by 0.3% of the gap on average, the relaxation energies by 1.5% of their mean and the barriers by 5% of theirs. In narrower gaps those were 1.3%, 7% and 27%, the last mostly in a few cases. Cross-sections typically moved under twofold, but at worst by over 10⁵ (in Ge). By the later, fuller set of those repeats, about one in nine distances between the minima, and one in seven Huang–Rhys factors, moved by 10% or more. Searching 26 crossings in all coordinates changed their barriers by about 20% of their mean, and lowered 5 by over 0.1 eV. In a small cell, VASP's HSE06 repeated 172 sums of the two relaxation energies to 0.3% of their mean in the wider gaps, and to 0.5% in the narrower. In one more it ended in another electronic state, and was 55% higher. A barrier that rests on an extended curve is rough. Searching 61 defects again, with three times the random moves, found a lower state at 7 of their 183 stable charges (4%).", "definitions": "Q is the mass-weighted distance along the straight line from the higher charge's minimum (x = 0) to the lower's (x = 1). A charge's relaxation energy is its energy at the other's structure above its own minimum. Its phonon energy is from the cell's curvature along Q about that minimum, and its Huang–Rhys factor counts the phonons in its relaxation. A barrier on the curves is the least classical energy at which the two states meet, with the carrier at its band's edge. Tunnelling or a crossing off the line can make a real activation energy far lower, and a repulsive centre's field adds to it. Marcus's is (released − λ)²/4λ, for the mean relaxation energy λ, where the two are within twofold. A capture is inverted if it releases more than the final charge's relaxation energy. Light's energies are vertical ones, between the level and that band's edge. They're given where they lie in the gap and both charges keep the carrier on the defect, and don't show that it glows. A width is at half height, for a Gaussian. It takes one vibration along the line for all those in the cell, and so is narrower than they would give wherever soft and stiff ones both take part. A cross-section is for direct capture by many phonons alone, into one final structure, and is the coefficient over √(3kT/m), with the density-of-states mass. It leaves out capture through excited or hydrogen-like states, other vibrations, Auger capture and light, so a real one can be far larger. The carrier is taken to be in its band, though many oxides trap holes by themselves. A host's atom between the sites, with an empty site beside it, has sometimes just swung aside by about 1 Å, with its bonds whole. A small v is a vacancy.", "notes_with_values_in_HSE06_unless_they_name_another_method": ["In this host HSE06 traps a hole with no defect, about 0.24 eV from its band's edge. So a defect binds one only by as much as its level is deeper than that.", "Some of these results are doubtful; see the notes after them."], "band_gap_eV": {"HSE06": 4.21, "DD-r²SCAN": 5.54, "HISS": 5.39, "r²SCAN": 3.02}, "level_above_valence_band_eV": {"HSE06": 2.92, "DD-r²SCAN": 3.73, "HISS": 3.63, "r²SCAN": 2.02}, "distance_between_the_minima_u½Å": {"HSE06": 4.28, "DD-r²SCAN": 4.45, "HISS": 4.53, "r²SCAN": 4.17}, "longest_move_of_an_atom_Å": {"HSE06": 0.38, "DD-r²SCAN": 0.4, "HISS": 0.41, "r²SCAN": 0.37}, "part_of_each_relaxation_energy_from_ions_beyond_the_cell_eV": 0.3, "states": [{"charge": 0, "net_spin_μB": 2, "structure_in_HSE06": "One Ga lies between the sites, with 5 O at 1.87 to 2.01 Å. One N lies 0.99 Å from a 3-fold site of O, with 1 O at 1.22 Å and 1 Ga at 2.01 Å. A 4-fold site of Ga is empty, 2.05 Å from the Ga and 1.15 Å from the N. A 4-fold site of Ga is empty, 1.61 Å from the Ga and 3.96 Å from the N. The two empty sites are 3.62 Å apart. Those two atoms are 2.59 Å apart. Of the host's other atoms, these have drawn apart: Ga–O from 2.01 to 2.66 Å.", "relaxation_energy_eV": {"HSE06": 1.57, "DD-r²SCAN": 1.72, "HISS": 1.79, "r²SCAN": 1.36}, "phonon_energy_meV": {"HSE06": 24, "DD-r²SCAN": 25, "HISS": 24, "r²SCAN": 23}, "Huang_Rhys_factor": {"HSE06": 57.0, "DD-r²SCAN": 62.0, "HISS": 65.0, "r²SCAN": 49.0}}, {"charge": -1, "net_spin_μB": 1, "structure_in_HSE06": "One Ga lies between the sites, with 5 O at 1.92 to 2.01 Å and 1 N at 2.12 Å. One N lies 0.90 Å from a 3-fold site of O, with 1 O at 1.33 Å and 2 Ga at 1.93 to 2.12 Å. A 4-fold site of Ga is empty, 1.67 Å from the Ga and 1.14 Å from the N. A 4-fold site of Ga is empty, 1.97 Å from the Ga and 3.85 Å from the N. The two empty sites are 3.62 Å apart. Those two atoms are 2.12 Å apart. Of the host's other atoms, these have drawn apart: Ga–O from 2.01 to 2.68 Å.", "relaxation_energy_eV": {"HSE06": 1.63, "DD-r²SCAN": 1.74, "HISS": 1.79, "r²SCAN": 1.51}, "phonon_energy_meV": {"HSE06": 28, "DD-r²SCAN": 28, "HISS": 28, "r²SCAN": 27}, "Huang_Rhys_factor": {"HSE06": 51.0, "DD-r²SCAN": 55.0, "HISS": 57.0, "r²SCAN": 48.0}}], "electron_capture": {"reaction": "N_O–v_Ga(0) + e⁻ → N_O–v_Ga(-1)", "centre": "neutral", "energy_released_eV": {"HSE06": 1.29, "DD-r²SCAN": 1.81, "HISS": 1.76, "r²SCAN": 1.01}, "barrier_on_the_curves_eV": {"HSE06": 0.02, "DD-r²SCAN": 0.0, "HISS": 0.0, "r²SCAN": 0.05}, "Marcus's_barrier_eV": {"HSE06": 0.01, "DD-r²SCAN": 0.0, "HISS": 0.0, "r²SCAN": 0.03}, "emitted_light_eV": {"DD-r²SCAN": 0.07}, "absorbed_light_that_frees_the_carrier_eV": {"HSE06": 2.87, "DD-r²SCAN": 3.53, "HISS": 3.55, "r²SCAN": 2.37}, "direct_multiphonon_cross_section_at_300_K_cm²": {"HSE06": 5e-16, "DD-r²SCAN": 1.2e-15, "HISS": 1.2e-15, "r²SCAN": 1.7e-16}, "its_range_among_the_hybrids_in_decades": 0.4, "in_HSE06": {"coupling_eV_per_u½Å": 0.0078, "coupling_taken_at": "N_O–v_Ga(-1)", "Sommerfeld_factor_at_300_K": 1.0, "coefficient_at_300_K_cm³_per_s": 1.1e-08, "cross_section_cm²": {"150 K": 6.7e-16, "450 K": 4e-16}, "its_activation_energy_near_300_K_eV": -0.01}}, "hole_capture": {"reaction": "N_O–v_Ga(-1) + h⁺ → N_O–v_Ga(0)", "centre": "attractive", "energy_released_eV": {"HSE06": 2.92, "DD-r²SCAN": 3.73, "HISS": 3.63, "r²SCAN": 2.02}, "barrier_rests_on_an_extended_curve_in": "HSE06, DD-r²SCAN, HISS and r²SCAN", "Marcus's_barrier_eV": {"HSE06": 0.27, "DD-r²SCAN": 0.58, "HISS": 0.47, "r²SCAN": 0.06}, "emitted_light_eV": {"HSE06": 1.34, "DD-r²SCAN": 2.01, "HISS": 1.84, "r²SCAN": 0.65}, "its_width_at_0_K_eV": {"HSE06": 0.53, "DD-r²SCAN": 0.55, "HISS": 0.56, "r²SCAN": 0.47}, "absorbed_light_that_frees_the_carrier_eV": {"DD-r²SCAN": 5.47}, "doubts_on_the_cross_section": "An attractive centre often captures much faster through its hydrogen-like states. A value over 1.1e-14 cm² passes what s-wave scattering allows at 300 K, so it only shows that the capture is very fast.", "direct_multiphonon_cross_section_at_300_K_cm²": {"HSE06": 9.9e-18, "DD-r²SCAN": 5e-22, "HISS": 2.8e-20, "r²SCAN": 1.3e-14}, "its_range_among_the_hybrids_in_decades": 4.3, "in_HSE06": {"coupling_eV_per_u½Å": 0.011, "coupling_taken_at": "N_O–v_Ga(0)", "Sommerfeld_factor_at_300_K": 28.0, "coefficient_at_300_K_cm³_per_s": 6e-11, "cross_section_cm²": {"150 K": 2.8e-18, "450 K": 3.8e-17}, "its_activation_energy_near_300_K_eV": 0.07}}, "agreement_between_methods": {"the_level_lies": {"in the gap's upper half": "HSE06, DD-r²SCAN, HISS and r²SCAN"}, "the_lower_barrier_on_the_curves_is": {"the electron's": "HSE06, DD-r²SCAN, HISS and r²SCAN"}, "the_electron's_capture_is": {"not inverted": "HSE06, HISS and r²SCAN", "inverted": "DD-r²SCAN"}, "the_hole's_capture_is": {"inverted": "HSE06, DD-r²SCAN, HISS and r²SCAN"}, "range_of_λ_among_the_hybrids_as_percent_of_its_mean": 11}, "atoms_in_HSE06": {"orbital_that_takes_the_carrier": "By Löwdin's projections at x = 0.5 and one k-point, which can make like atoms differ, it has 42% on N1 (mostly p), 28% on O1 (mostly p) and 8% on Ga2 (mostly p), and 1% on the half of the atoms that is furthest from the defect.", "bonds_and_near_distances_that_change_most_Å_from_0_to_-1": ["Ga1–N1 2.589 → 2.123", "Ga3–O1 2.301 → 2.053", "O6–O3 2.860 → 3.050", "O5–O4 3.058 → 2.926", "O5–Ga1 1.874 → 1.995", "N1–O1 1.224 → 1.329", "O2–O7 3.254 → 3.356", "Ga2–N1 2.011 → 1.928", "Ga1–O2 1.938 → 2.006"], "shortest_distances_between_a_vacancy's_neighbours_Å": ["N–O 1.22 → 1.33 (2.96 in the perfect crystal)", "O–N 2.61 → 2.62 (2.95 in the perfect crystal)", "O–N 2.76 → 2.75 (3.04 in the perfect crystal)", "O–O 2.81 → 2.79 (2.95 in the perfect crystal)", "O–O 2.83 → 2.87 (2.96 in the perfect crystal)", "O–O 2.86 → 3.05 (2.95 in the perfect crystal)"], "columns": "atom | place at x = 0, in Å from the defect's middle | move to x = 1, in Å | moments at x = 0 and 1, in μB | Bader charges likewise", "nearest_atoms": ["Ga1 | 0.40 -0.41 -0.56 | -0.25 0.09 0.28 | 0.03 0.01 | 2.01 2.00", "N1 | -0.99 0.85 1.23 | 0.11 -0.01 -0.06 | 1.04 0.58 | -0.12 -0.50", "O1 | -1.87 0.23 1.80 | 0.04 0.05 0.10 | 0.59 0.26 | -0.62 -0.78", "O2 | 0.54 1.23 -1.58 | -0.07 0.01 0.09 | 0.00 0.00 | -1.34 -1.34", "O3 | 0.03 -1.70 0.94 | -0.03 -0.07 0.10 | 0.01 0.00 | -1.33 -1.33", "O4 | 1.99 -0.16 0.38 | -0.05 -0.01 0.02 | 0.01 0.00 | -1.31 -1.31", "O5 | 0.62 -1.78 -1.82 | -0.07 0.08 0.15 | 0.00 0.00 | -1.34 -1.33", "O6 | -1.45 -0.30 -1.07 | -0.16 0.01 -0.02 | 0.03 0.02 | -1.32 -1.33", "Ga2 | -1.31 2.79 0.77 | 0.07 -0.09 0.01 | 0.10 0.03 | 1.94 1.88", "O7 | 3.13 -0.21 -2.92 | 0.01 0.01 0.00 | 0.00 0.00 | -1.31 -1.31", "Ga3 | -2.60 1.40 3.63 | 0.07 -0.03 -0.14 | 0.03 0.01 | 2.03 2.04"]}, "curves_in_HSE06": {"columns": "x | Q in u½Å | the cell's energy in eV above its own minimum, of N_O–v_Ga(0) | of N_O–v_Ga(-1). Brackets mark a point that the curve leaves out, as one charge's electrons are changing their state there or before it, and a dash one that wasn't obtained.", "points": ["-1.48 | -6.33 | 2.585 | –", "-1.08 | -4.60 | 1.392 | –", "-0.70 | -2.99 | 0.595 | –", "-0.33 | -1.43 | 0.137 | (2.096)", "0.00 | 0.00 | 0.000 | 1.329", "0.25 | 1.07 | 0.079 | 0.788", "0.50 | 2.14 | 0.316 | 0.371", "0.75 | 3.21 | 0.716 | 0.099", "1.00 | 4.28 | 1.277 | 0.000", "1.30 | 5.57 | 2.163 | 0.172", "1.55 | 6.64 | (2.906) | 0.635", "1.79 | 7.67 | – | 1.442", "2.02 | 8.64 | – | 2.650"]}, "host_crystal": {"primitive_cell_Å": ["0.0000 3.0398 0.0000", "-1.3888 0.0000 5.6410", "6.1283 -1.5199 0.0022"], "supercell_matrix": [[-2, -2, -1], [-4, 1, 0], [1, -1, -2]], "nearest_image_Å": 12.6, "means_over_directions_in_r²SCAN": {"optical_permittivity": 3.78, "static_permittivity": 11.0, "mean_longitudinal_optical_phonon_meV": 80}, "masses_of_one_band_and_valley_in_HSE06": {"electron": {"density_of_states": 0.27, "harmonic_mean": 0.27}, "hole": {"density_of_states": 3.7, "harmonic_mean": 3.6}}}, "notes_on_the_results": {"notes_with_values_in_HSE06_unless_they_name_another_method": ["N_O–v_Ga(0) is never the lowest charge (a negative U), by at least 0.36 eV: +1 and -3 are equal at 3.00 eV from the valence band's edge.", "N_O–v_Ga(-1) is never the lowest charge (a negative U), by at least 0.28 eV: +1 and -3 are equal at 3.00 eV from the valence band's edge."]}, "run_times": ["HSE06 relaxation and search for lower electronic states in our DFT code, 3 runs (169 atoms): 24 to 49 s each on one H100.", "HSE06 in our DFT code: both charges' relaxations, the points of both curves, and the searches for lower electronic states (169 atoms): 207 s on one H100.", "HSE06 relaxation of the perfect supercell, and band edges in the primitive cell, in our DFT code (170 atoms): 19 s on one H200.", "HSE06 electron–phonon couplings with the band edges in our DFT code (169 atoms): 214 s on one H100.", "DD-r²SCAN in our DFT code: both charges' relaxations, the points of both curves, and the searches for lower electronic states (169 atoms): 309 s on one H100.", "DD-r²SCAN relaxation of the perfect supercell, and band edges in the primitive cell, in our DFT code (170 atoms): 17 s on one H200.", "HISS in our DFT code: both charges' relaxations, the points of both curves, and the searches for lower electronic states (169 atoms): 313 s on one H100.", "HISS relaxation of the perfect supercell, and band edges in the primitive cell, in our DFT code (170 atoms): 51 s on one H200.", "r²SCAN in our DFT code: both charges' relaxations, the points of both curves, and the searches for lower electronic states (169 atoms): 1,100 s on 32 vCPUs (AMD EPYC 9755).", "r²SCAN relaxation of the perfect supercell, and band edges in the primitive cell, in our DFT code (170 atoms): 20 s on 32 vCPUs (AMD EPYC)."]}